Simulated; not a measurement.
{"formula": "AcScPuO6", "space_group": "P-31c", "property": "refractive index and optical absorption", "method": {"name": "r²SCAN by independent particles, moved to HSE06's gap, without excitons, local fields, phonons or spin–orbit coupling", "program": "dft", "known_error": "In our test on PbTe, whose gap spin–orbit coupling nearly closes, this method falsely made it a solar cell of 28% efficiency."}, "notes": ["Spin–orbit coupling, which is left out, splits a partly filled f shell, and may change the gap and this spectrum markedly.", "The onsets share the error of HSE06's gap. We have no test on such magnets, and in our tests on four magnetic dioxides of actinides HSE06 missed the measured gap by 0.3 eV on average.", "The remaining notes are on the crystal's structure and ground state.", "A partly filled 5f shell has several states in r²SCAN, and a calculation can end in one that is up to 0.1 eV per atom above the lowest, with another gap and another ranking of the magnetic orders.", "r²SCAN puts the filled 5f levels of plutonium too high and the empty ones too low, so the real gap may be much wider than r²SCAN's, as it was by 1.5 to 2 eV in our tests of three dioxides.", "The ground state's two gaps alone don't show whether spin–orbit coupling has inverted the bands.", "With spin–orbit coupling a gap in r²SCAN is usually too narrow, unless the bands are inverted, so it needn't be nearer the real one than the gap without.", "r²SCAN can choose the wrong magnetic order, or give one to a crystal that really has none."], "caution": "Some of these results are doubtful; see the notes after them.", "structure": {"cell": {"a": 5.55, "c": 10.558}, "sites": [["Sc", "2c", "1/3", "2/3", 0.25], ["Ac", "2b", 0, 0, 0], ["Pu", "2d", "2/3", "1/3", 0.25], ["O", "12i", 0.007, 0.3725, 0.6438]], "relaxed_in": "r²SCAN", "starting_structure": "a calculated one from the Alexandria database"}, "values": {"refractive_index_at_long_wavelengths": 2.05, "electronic_permittivity": 4.21, "refractive_index_at_589_nm": 2.12, "refractive_index_at_589_nm_by_polarisation": {"across c": 2.18, "along c": 2.0}, "birefringence_at_long_wavelengths": 0.154, "birefringence_at_589_nm": 0.186, "abbe_number": null, "onset_of_direct_absorption_at_1_per_μm_eV": 2.75, "onset_above_band_gap_eV": 0.14, "onset_of_direct_absorption_at_10_per_μm_eV": 3.49, "direct_absorption_at_589_nm_per_μm": 0, "efficiency_of_an_ideal_solar_cell_0.5_μm_thick_by_direct_absorption_percent": 4.6}, "ground_state": {"method": "r²SCAN", "program": "dft", "energy_above_hull_meV_per_atom": 41, "magnetic_order": "ferromagnetic", "kind_of_order_is_decided_in_this_method": false}, "notes_on_the_results": {"notes": ["Spin–orbit coupling takes much of r²SCAN's gap, so this spectrum, which lacks it, may be far from the real one.", "Every transition is moved up by 1.84 eV, which makes the least direct gap 2.68 eV, as in HSE06. The band gap in HSE06 is 2.61 eV, and without phonons nothing is absorbed between the two.", "The transition across r²SCAN's least direct gap, at Γ, is forbidden or nearly so: its Kane energy 2|p|²/m is under 0.01 eV. No transition at that point up to 3.0 eV higher has a mean Kane energy of 1 eV.", "The polarisations' onsets lie close together: their spread, from where one reaches 1 per μm to where all do, is 0.02 eV.", "Up to 10 eV, the mean ε₂, smoothed by 0.1 eV, has 6 peaks, of which the lowest in energy and the most prominent are 0.27 at 2.8 eV, 0.99 at 3.5 eV, 4.7 at 6.7 eV and 3.5 at 8.6 eV.", "The mean index rises by 0.0707 from 656 to 486 nm, for an Abbe number of 15.9, which doesn't count, since the crystal absorbs at or near those wavelengths.", "Sunlight (AM1.5G) offers 4.9 mA/cm² above the band gap of 2.61 eV, of which a film 500 nm thick on a mirror, with no reflection at its front, absorbs 2.2 by direct transitions. With only the radiative loss of a perfect absorber with that gap, a film's efficiency would be 4.6%. That is as uncertain as the absorption near the edge.", "The shift exceeds the gap that it corrects, so the strength of the absorption near the edge is uncertain. Where that absorption is strong, the index is uncertain too, even at long wavelengths. In a magnet one shift for all transitions is crude, and those within an ion's own shell, which colour many such crystals, are missing. With Pu, spin–orbit coupling could lower the edge by anything from almost nothing to about 1.2 eV, and no value from this spectrum is corrected for that. If p, d or f levels of Pu form a band edge, spin–orbit coupling mixes them, which can brighten a weak or forbidden transition, though not one that parity forbids. r²SCAN misplaces the f levels of Pu, so the transitions from or to them are unreliable.", "The remaining notes are on the crystal's structure and ground state.", "The ground state's moments on plutonium are the spins alone, without the orbital moments that spin–orbit coupling brings. The real moments on plutonium, and their order, may be quite different, or they may vanish.", "The magnetic order is undecided, since the lowest states are too close to rank with confidence.", "The gap depends on the order: in r²SCAN and on the same k-points, another state, with opposed spins and no net moment, has a gap that is 0.06 eV wider."]}, "run_times": {"this_property": ["HSE06 single point, 2 runs (18 atoms, 32 k-points, spin-polarised): 3.2 to 4.0 min each on 16 vCPUs.", "PBEsol+U single point, 2 runs (18 atoms, 12 k-points, spin-polarised): 18 to 25 s each on 4 vCPUs (Intel Xeon).", "PBEsol+U search for the lowest filling of the orbitals (18 atoms, 12 k-points, spin-polarised, light settings): 5.1 min on 4 vCPUs (Intel Xeon).", "r²SCAN single point with independent-particle optics, 2 runs (18 atoms, 196 k-points, spin-polarised): 64 s (1 k-point for the optics, 82 empty bands) and 16 min (117 empty bands, k·p interpolation between the k-points) on 16 vCPUs (Intel Xeon).", "Together these used 6.9 vCPU-hours."]}}